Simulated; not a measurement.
{"formula": "V2Pd8As", "space_group": "Immm", "property": "altermagnetism and spin splitting", "method": {"name": "r²SCAN", "program": "dft", "known_error": "Its classing of a given order agreed with a second analysis for all 137 antiferromagnets in our tests, so it is as sure as the calculated order and structure."}, "notes": ["These values belong to the calculated collinear order, which may well not be the real one, and another order would have others.", "In the calculated order, spins are opposed in all of the V–V pairs at 3.92 Å and in none at 4.47 Å. The real crystal's pattern can be another.", "The remaining notes are on the crystal's structure and ground state.", "A non-collinear magnetic order, of which none was calculated, may be lower.", "r²SCAN can give a metal moments that are too large, or that the real one lacks, and can choose the wrong order."], "caution": "The crystal's structure or ground state is in some doubt; see the notes after the results.", "values": {"is_altermagnet": false, "largest_spin_moment_within_a_sphere_μB": 1.81}, "structure": {"cell": {"a": 4.468, "b": 5.592, "c": 13.424}, "sites": [["V", "4i", 0, 0, 0.1901], ["Pd", "4g", 0, 0.2444, 0], ["Pd", "4j", 0.5, 0, 0.3127], ["Pd", "8l", 0, 0.2624, 0.3615], ["As", "2c", 0.5, 0.5, 0]], "relaxed_in": "r²SCAN", "starting_structure": "a calculated one from the Alexandria database"}, "ground_state": {"method": "r²SCAN", "program": "dft", "energy_above_hull_meV_per_atom": 58, "magnetic_order": "antiferromagnetic"}, "notes_on_the_results": {"notes": ["It isn't an altermagnet, since a translation takes one spin's atoms to the other's, which makes the two spins' bands the same at every k-point. None of the orders that were searched is one.", "The remaining notes are on the crystal's structure and ground state.", "The crystal's relaxation moved far from the starting structure.", "The crystal's relaxation began in space group C2/m with 11 atoms in the primitive cell, and ended within 0.03 Å of the higher symmetry of space group Immm."]}}